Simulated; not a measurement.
{"formula": "Pd4CuAg", "space_group": "P4/mmm", "property": "relaxed structure and formation energy", "method": {"name": "r²SCAN", "program": "dft", "known_error": "On alloys and other crystals with few anions or none in our tests, it missed measured formation enthalpies by 0.05 eV per atom and volumes by 1.5% on average. Its competing phases and elements may have used any of our builds. Put on one zero, their energies agreed within 0.13 meV per atom in nine of ten, but about one magnetic run in fifty ended in another state."}, "notes": ["A learned potential took the relaxation's first steps, and DFT finished it. No distortion of lower symmetry was looked for, except any that an order of spins or orbitals brings, so the crystal may be unstable against one.", "The hull is built from a list of measured and predicted phases of these elements, in the same method. Most of those were relaxed by a learned potential and then loosely by DFT, which in a few left the potential's cell as it was.", "In our tests the cohesive energies of 22 transition metals missed by 0.4 eV per atom on average, and a compound carries its elements' errors in proportion.", "The states at the Fermi level are averaged over about 0.1 eV.", "A label such as Pd1 counts that element's sites, in the structure's order.", "The formation energy is relative to fcc Pd (ferromagnetic in r²SCAN, unlike the real metal; the moments lower that metal by about 10 meV per Pd atom), fcc Cu and fcc Ag.", "Our list of phases has no other structure of this formula, so none was compared."], "values": {"formation_energy_eV_per_atom": -0.06, "energy_above_hull_meV_per_atom": 7, "cohesive_energy_eV_per_atom": 3.92, "band_gap_eV": 0.0, "states_at_fermi_level_per_eV_per_atom": 0.89, "unenhanced_sommerfeld_coefficient_mJ_per_K2_per_mol_of_atoms": 2.09, "density_g_per_cm3": 11.23, "volume_Å3_per_atom": 14.72, "magnetic_order": "none", "dimensions_of_bonding": 3, "is_polar": false, "nearest_neighbours_Å": {"Pd–Cu": 2.61, "Ag–Ag": 2.77, "Pd–Pd": 2.77}, "neighbours": {"Pd1": "8 Pd (4 at 2.77 and 4 at 2.78 Å) and 4 Ag at 2.85 Å [cuboctahedron]", "Pd2": "4 Cu at 2.61 Å and 8 Pd (4 at 2.77 and 4 at 2.78 Å) [cuboctahedron]", "Cu": "8 Pd at 2.61 Å and 4 Cu at 2.77 Å [cuboctahedron]", "Ag": "4 Ag at 2.77 Å and 8 Pd at 2.85 Å [cuboctahedron]"}, "lowest_mixture_of_other_formulas": [{"formula": "PdAg", "space_group": "R-3m", "share_of_atoms": 0.333, "formation_energy_eV_per_atom": -0.076, "structure_is_from": "the Materials Project"}, {"formula": "PdCu", "space_group": "Pm-3m", "share_of_atoms": 0.333, "formation_energy_eV_per_atom": -0.124, "structure_is_from": "the Materials Project"}, {"formula": "Pd", "share_of_atoms": 0.333}], "energy_above_that_mixture_meV_per_atom": 7}, "structure": {"cell": {"a": 2.766, "c": 11.545}, "sites": [["Pd", "2g", 0, 0, 0.3208], ["Pd", "2h", 0.5, 0.5, 0.1492], ["Cu", "1a", 0, 0, 0], ["Ag", "1d", 0.5, 0.5, 0.5]], "relaxed_in": "r²SCAN", "before_relaxation": {"source": "a calculated one from the Alexandria database", "space_group": "P4/mmm", "cell": {"a": 2.799, "c": 11.688}, "sites": [["Pd", "2g", 0, 0, 0.3206], ["Pd", "2h", 0.5, 0.5, 0.1499], ["Cu", "1a", 0, 0, 0], ["Ag", "1d", 0.5, 0.5, 0.5]]}}, "notes_on_the_results": {"notes": ["No lower state came from starting with parallel or opposed spins."]}, "run_times": {"relaxation_and_ground_state": ["The learned potential PET-MAD, first guess at the structure, which DFT may not use (6 atoms): 10 s on 4 vCPUs (AMD EPYC).", "r²SCAN single point, 12 runs: from 9 s (6 atoms, 507 k-points, light settings) to 35 s (12 atoms, 196 k-points, spin-polarised, light settings) on 4 vCPUs (AMD EPYC), summing to 3.2 min.", "r²SCAN relaxation (6 atoms, 484 k-points, 6 steps): 23 s on 4 vCPUs (AMD EPYC).", "r²SCAN single point with band energies (6 atoms, 484 k-points, bands at 241 k-points): 25 s on 4 vCPUs (AMD EPYC).", "Together these used 17 vCPU-minutes."]}}